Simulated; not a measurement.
{"formula": "NbWIrPt", "space_group": "Pmmm", "property": "electric field gradients and quadrupole couplings", "method": {"name": "r²SCAN", "program": "dft", "known_error": "These runs use's own PAW data, which differ from the ground state's."}, "notes": ["The gradients are for atoms at rest. Vzz is the tensor's principal value of largest size. A coupling is the size of eQVzz/h, for the isotope's tabulated quadrupole moment Q (Stone, IAEA, INDC(NDS)-0833, 2021).", "Spin–orbit coupling is left out, which can move the gradients at and beside W, Ir and Pt. In our tests it moved some heavy elements' by next to nothing, and Bi's in Bi₂Se₃ by over half.", "We haven't compared a gradient at W and Pt with measurement, so the known error doesn't cover it."], "caution": "Some of these results are doubtful; see the notes after them.", "structure": {"cell": {"a": 3.926, "b": 3.937, "c": 4.003}, "sites": [["Nb", "1a", 0, 0, 0], ["W", "1f", 0.5, 0.5, 0], ["Ir", "1g", 0, 0.5, 0.5], ["Pt", "1d", 0.5, 0, 0.5]], "relaxed_in": "r²SCAN", "starting_structure": "a calculated one from the Alexandria database"}, "values": {"sites": {"Nb": {"Vzz_1e21_V_per_m2": 2.0, "asymmetry": 0.99, "isotope": "93Nb", "quadrupole_coupling_size_MHz": 15.5, "highest_NQR_line_MHz": 2.36}, "W": {"Vzz_1e21_V_per_m2": 5.48, "asymmetry": 0.77}, "Ir": {"Vzz_1e21_V_per_m2": -11.3, "asymmetry": 0.01, "Vzz_axis": "along c", "isotope": "191Ir", "quadrupole_coupling_size_MHz": 223, "highest_NQR_line_MHz": 111}, "Pt": {"Vzz_1e21_V_per_m2": -7.37, "asymmetry": 0.02}}}, "ground_state": {"method": "r²SCAN", "program": "dft", "energy_above_hull_meV_per_atom": 67, "magnetic_order": "none"}, "notes_on_the_results": {"notes": ["By Löwdin's projections in the DFT code, Ir's d orbitals hold 7.90 electrons, and dxy + dx²−y² − (dxz + dyz)/2 − dz² is +0.01, with z along the axis of Vzz. These counts move charge from anions to cations, so they compare only between sites with like neighbours, and to about 0.03 electron. A positive imbalance makes Vzz more positive, but uneven p orbitals, which aren't counted, often outweigh it.", "The gradient at Pt is what is left of large parts that cancel.", "The gradient at Ir is less sure than the known error says.", "At Nb, W and Pt, a coarser mesh of k-points may change the gradient by up to a quarter, or by 0.04 × 10²¹ V/m² where it is small.", "Where the asymmetry is near 1, Vzz's sign and axis say little."]}, "run_times": {"this_property": ["r²SCAN single point with electric field gradients (4 atoms, 16,000 k-points): 4.1 min on 4 vCPUs (Intel Xeon).", "r²SCAN single point with electric field gradients on a coarser k-mesh as a check (4 atoms, 6,300 k-points): 90 s on 4 vCPUs (Intel Xeon).", "r²SCAN single point (4 atoms, 3,380 k-points): 25 s on 4 vCPUs (AMD EPYC).", "Together these used 24 vCPU-minutes."]}}